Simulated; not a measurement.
{"formula": "Ba3YIrO6", "space_group": "R-3c", "property": "Seebeck coefficient against doping and temperature", "of": {"carriers": "electrons"}, "method": {"name": "Boltzmann equation at a constant relaxation time, on HSE06's bands with spin–orbit coupling, as our own script fitted them to its levels and r²SCAN's", "program": "The DFT code and BoltzTraP2 26.3.1", "known_error": "In our only tests with gaps over 1 eV in r²SCAN, on three oxides and TiCoSb, whose gaps reach 2.2 eV, it fell short of all 14 measured coefficients, typically by a third."}, "notes": ["BoltzTraP2 interpolated the bands from 171 k-points that symmetry leaves distinct, and misses further points near the edges by about 1 meV.", "Each mass is that of one parabolic band with as many electrons and the same conductivity or Seebeck coefficient.", "The values without an axis are for grains of all orientations side by side.", "While one sign of carrier conducts, the coefficient depends on how the relaxation time changes with energy, and not on its length. The second set of values has scattering in proportion to the density of states, which in doped crystals missed measurements by more, nearly always falling short, and sometimes had the wrong sign.", "Doping only moves the Fermi level in the static crystal's bands, which is crude at 10²¹ per cm³. Phonon drag and polarons are left out, and whether the crystal can be so doped or so heated isn't calculated.", "The remaining notes are on the crystal's structure and ground state.", "In our tests on compounds of Rh, Ir, Pd, Pt or Au with oxygen or a halogen, the gap in r²SCAN was typically 30 to 50% narrower than HSE06's, which may itself be too wide.", "With spin–orbit coupling a gap in r²SCAN is usually too narrow, so it needn't be nearer the real one than the gap without."], "structure": {"cell": {"a": 10.286, "c": 11.64}, "sites": [["Ba", "18e", 0.3675, 0, 0.25], ["Y", "6a", 0, 0, 0.25], ["Ir", "6b", 0, 0, 0], ["O", "36f", 0.0184, 0.1684, 0.3857]], "relaxed_in": "r²SCAN", "starting_structure": "a guess, made by putting other elements into another crystal's structure, and relaxing or resizing it with learned potentials"}, "values": {"net_doping_per_cm3": [1e+18, 1e+19, 1e+20, 1e+21], "seebeck_coefficient_microvolt_per_K": {"300 K": [-620, -422, -228, -87], "600 K": [-718, -520, -324, -148], "900 K": [-764, -565, -368, -176]}, "seebeck_coefficient_with_scattering_by_density_of_states_microvolt_per_K": {"300 K": [-578, -380, -184, -31], "600 K": [-658, -460, -264, -97], "900 K": [-714, -516, -319, -139]}, "seebeck_coefficient_by_axis_microvolt_per_K": {"a": {"300 K": [-624, -425, -228, -50], "600 K": [-700, -502, -305, -132], "900 K": [-758, -560, -363, -181]}, "c": {"300 K": [-619, -421, -228, -92], "600 K": [-720, -522, -326, -150], "900 K": [-764, -566, -368, -176]}}, "conductivity_over_relaxation_time_1e18_per_ohm_m_s": {"300 K": [0.024, 0.23, 2.3, 19], "600 K": [0.02, 0.2, 2.0, 18], "900 K": [0.018, 0.18, 1.7, 16]}, "conductivity_over_relaxation_time_by_axis_1e18_per_ohm_m_s": {"a": {"300 K": [0.0045, 0.045, 0.45, 3.3], "600 K": [0.0036, 0.036, 0.35, 2.8], "900 K": [0.0029, 0.029, 0.29, 2.5]}, "c": {"300 K": [0.062, 0.61, 6.0, 52], "600 K": [0.054, 0.53, 5.3, 48], "900 K": [0.047, 0.47, 4.6, 43]}}, "fermi_level_above_the_conduction_band_bottom_eV": {"300 K": [-0.13, -0.07, 0.0, 0.11], "600 K": [-0.31, -0.19, -0.07, 0.08], "900 K": [-0.52, -0.34, -0.16, 0.05]}, "conductivity_mass_in_electron_masses": {"300 K": [1.2, 1.2, 1.2, 1.4], "600 K": [1.4, 1.4, 1.4, 1.6], "900 K": [1.6, 1.6, 1.6, 1.8]}, "seebeck_mass_in_electron_masses": {"300 K": [2.7, 2.7, 2.6, 3.1], "600 K": [2.8, 2.8, 2.9, 3.0], "900 K": [2.7, 2.7, 2.7, 2.6]}, "highest_power_factor_over_relaxation_time_1e10_W_per_m_K2_s": {"300 K": 15, "600 K": 39, "900 K": 50}, "doping_at_that_power_factor_per_cm3": {"300 K": 1e+21, "600 K": 1e+21, "900 K": 1e+21}, "seebeck_coefficient_at_that_power_factor_microvolt_per_K": {"300 K": -87, "600 K": -148, "900 K": -176}, "with_a_coefficient_of_at_least_100_microvolt_per_K": {"highest_power_factor_over_relaxation_time_1e10_W_per_m_K2_s": {"300 K": 15}, "doping_at_that_power_factor_per_cm3": {"300 K": 7e+20}, "seebeck_coefficient_at_that_power_factor_microvolt_per_K": {"300 K": -100}}, "gap_of_these_bands_eV": 3.19}, "ground_state": {"method": "r²SCAN", "program": "dft", "energy_above_hull_meV_per_atom": 0, "magnetic_order": "none"}, "notes_on_the_results": {"notes": ["The bands are r²SCAN's, corrected by a fit to HSE06's own levels at 36 k-points. Near the edges the fit misses a point that is left out of it by about 6 meV, on average.", "The bands have a gap of 3.19 eV, against a gap of 2.19 eV in r²SCAN with spin–orbit coupling.", "Within 0.3 eV of their bottom, the conduction bands have minima at Γ (one valley) and at the zone-boundary point k = (0.5, 0.5, 0) (one valley, 0.19 eV higher). Here k is in the reciprocal axes of the conventional cell. Valleys with a barrier of under 15 meV between them count as one.", "The highest power factor is sought among the dopings of 10¹⁷ to 10²¹ per cm³ that give the coefficient the carriers' own sign, and leave the Fermi level within 0.5 eV of the gap. At 300, 600 and 900 K it is still rising at one of those limits. At 300 K its coefficient is under 100 μV/K in size, so the carriers' own conduction of heat would leave a poor thermoelectric."]}, "run_times": {"this_property": ["r²SCAN+SOC single point with band energies, 7 runs (22 atoms, 32 k-points): from 17 s (bands at 6 k-points) to 56 s (bands at 80 k-points) on 16 vCPUs (AMD EPYC), summing to 3.8 min.", "Gaussian-process model of a hybrid's correction to the bands, 3 runs: 2 s each on 4 vCPUs (AMD EPYC), summing to 6 s.", "HSE06+SOC single point with band energies, 5 runs (22 atoms, 3×3×3 k-mesh, bands at 6 k-points, light settings): 2.1 to 2.6 min each on 32 vCPUs, summing to 12 min.", "BoltzTraP2, band interpolation and Boltzmann transport (22 atoms, 14 bands, 171 irreducible k-points): 5 s on 4 vCPUs (AMD EPYC).", "BoltzTraP2, band interpolation and search for valleys (22 atoms, 14 bands, 171 irreducible k-points): 3 s on 4 vCPUs (AMD EPYC).", "Together these used 7.2 vCPU-hours."]}}